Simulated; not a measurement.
{"material": "amorphous Bi₆₃Nb₂₅Al₁₂ oxide", "nominal_atomic_percent": {"Al": 4.36, "Bi": 22.91, "Nb": 9.09, "O": 63.64}, "how_its_cells_were_made": "The learned potential PET-MAD-S 1.6 cooled 6 melts of about 99 atoms (starting temperature 3500 to 4400 K) at 78 to 96 K/ps, with its pressure corrected to DFT's, to 45% of their starting temperature, and then to 300 K in a few ps. VASP, in r²SCAN+rVV10 without spin, then relaxed each glass's atoms and volume at 0 K. Springs kept the hot anions from pairing. So fast a quench leaves more disorder than a real glass has, and the composition may really crystallise or unmix.", "cells": 6, "density": {"method": "The volume that VASP's r²SCAN+rVV10 gave after the learned potential's quench.", "known_error": "It was 4% from the measured density (root mean square) in 45 oxide glasses and dense films.", "g_per_cm3": 7.01}, "thermal_conductivity": {"method": "Calculated by the harmonic theory of Allen and Feldman, in r²SCAN+rVV10 without spin, by our plane-wave PAW DFT code. That relaxed each cell's atoms again at its volume, to 0.003 eV/Å, and found its force constants by perturbation theory, at 500 eV and Γ. They were interpolated to 4×4×4 wavevectors, with the long-ranged forces of the Born charges. A mode's diffusivity sums its couplings to the others by the heat flux, and we gave that sum's delta function a Gaussian's standard deviation of 0.91 to 0.95 meV, which is four spacings of the lower half of the modes. The modes have Bose–Einstein statistics, and the structure is frozen at every temperature. Anharmonicity, the long free paths of sound waves, any electrons' heat and a film's interfaces are left out.", "known_error": "It usually reads low, and it failed its check on films. For about 55 bulk oxide glasses at room temperature, it gave a median 0.8 of the measured value, and 0.65 to 1.1 for eight in ten. About a quarter of those were measured as diffusivities, which we multiplied by our own heat capacities. For 19 oxide and nitride films the median was 0.8 too, but that range was 0.5 to 1.6, and it predicted the changes between one laboratory's films no better than assuming none. In–Zn and In–Ga–Zn oxides read 0.45 to 0.75, and no oxide of Hf or Zr could be checked. Other temperatures are nearly unchecked, and the cold values can be much lower still, as Si₃N₄'s was at 100 K.", "numerical_tests": "In tests on three to fourteen oxide cells each, other k-points, a higher cutoff or HSE06 moved the value at 300 K by under 2%. Twice the atoms moved Al₂O₃'s by 2%, and SiO₂'s by −1 ± 8%. VASP's force constants, with our own sum, agreed within 3% in two cells.", "at_300_k_w_per_m_k": 0.542, "its_standard_error_over_the_cells": 0.01, "by_cell_at_300_k_w_per_m_k": {"1": 0.593, "2": 0.497, "3": 0.546, "4": 0.51, "5": 0.536, "6": 0.569}, "thermal_diffusivity_at_300_k_mm2_per_s": 0.265, "by_temperature_w_per_m_k": {"100 K": 0.285, "150 K": 0.382, "200 K": 0.454, "250 K": 0.505, "300 K": 0.542, "400 K": 0.587, "500 K": 0.613, "600 K": 0.628}}, "minimum_thermal_conductivity": {"method": "Cahill and Pohl's formula, for comparison, with the speeds of sound from Voigt's averages of VASP's r²SCAN+rVV10 elastic constants. For those a learned potential proposed how the ions follow a strain.", "known_error": "For about 75 oxides and nitrides, the value at 300 K was a median 1.0 times the measured one, and 0.7 to 1.6 for eight in ten. Such cells' Young's moduli average about a fifth under the measured ones, so the speeds are probably a tenth low.", "longitudinal_and_transverse_speeds_km_per_s": [3.14, 1.77], "at_300_k_w_per_m_k": 0.56, "at_high_temperature_w_per_m_k": 0.59}, "thermodynamics": {"method": "Our harmonic sums over the same r²SCAN+rVV10 modes of our DFT code, at constant volume.", "known_error": "They weren't checked against measurements. They leave out anharmonicity, expansion, the glass transition and the configurational entropy.", "heat_capacity_j_per_g_k": {"100 K": 0.147, "150 K": 0.201, "200 K": 0.241, "250 K": 0.27, "300 K": 0.292, "400 K": 0.319, "500 K": 0.334, "600 K": 0.344}, "vibrational_entropy_at_300_k_j_per_k_and_mole_of_atoms": 25.0, "zero_point_energy_mev_per_atom": 60.2}, "vibrations": {"method": "Our sums over the same harmonic r²SCAN+rVV10 modes and Allen–Feldman diffusivities of our DFT code, with the cells pooled. A participation ratio is 1 where all atoms share a mode's energy equally.", "known_error": "They weren't checked against measurements. In four cells of various glasses, VASP's wavenumbers agreed within about 5 cm⁻¹ (root mean square). So small a cell describes the lowest band poorly, and overstates a localised mode's participation ratio.", "columns": ["per cent of the modes", "their mean diffusivity in mm²/s", "per cent of the conductivity at 300 K", "their mean participation ratio at Γ", "per cent of the infrared intensity at Γ, by the Born charges of every cell"], "by_wavenumber_per_cm": {"0 to 50": [5.8, 0.426, 11.8, 0.2, 0.6], "50 to 100": [13.0, 0.263, 16.2, 0.22, 2.3], "100 to 150": [10.3, 0.221, 10.5, 0.33, 4.6], "150 to 200": [8.6, 0.23, 8.9, 0.36, 5.6], "200 to 250": [7.8, 0.263, 8.9, 0.34, 6.3], "250 to 300": [7.7, 0.29, 9.3, 0.35, 8.7], "300 to 350": [6.9, 0.3, 8.1, 0.33, 8.5], "350 to 400": [6.4, 0.267, 6.2, 0.29, 7.1], "400 to 450": [5.7, 0.23, 4.5, 0.23, 7.3], "450 to 500": [5.1, 0.22, 3.5, 0.21, 7.3], "500 to 550": [4.3, 0.241, 3.0, 0.21, 8.5], "550 to 600": [3.7, 0.292, 2.8, 0.2, 8.2], "600 to 650": [3.3, 0.282, 2.2, 0.2, 7.3], "650 to 700": [2.9, 0.274, 1.7, 0.18, 5.4], "700 to 750": [2.8, 0.244, 1.3, 0.16, 5.0], "750 to 800": [2.2, 0.176, 0.7, 0.12, 3.0], "800 to 850": [2.4, 0.098, 0.3, 0.09, 2.5], "850 to 900": [1.1, 0.056, 0.1, 0.05, 1.5], "900 to 950": [0.1, 0.022, 0.0, 0.04, 0.1], "950 to 1000": [0.1, 0.019, 0.0, 0.03, 0.1]}}, "dielectric_response": {"method": "Perturbation theory in r²SCAN+rVV10 by our DFT code, on a shifted 2×2×2 mesh, with the ions' part from the harmonic modes at Γ. One soft mode can dominate that part in a cell, so these are medians over every cell.", "known_error": "These weren't themselves checked against measurements. In 356 oxide cells both constants were a median 2% above those of a method in VASP, whose static constant erred by about 25% against measured oxides. That one was 1.6 to 1.8 times too high for five of nine films with much La or Zr, and only 0.4 to 0.6 of the four highest measured constants, those of Nb₂O₅, SrTa₂O₆, LaLuO₃ and a bismuth borate.", "electronic_dielectric_constant": 4.75, "static_dielectric_constant": 28.6, "mean_born_charges_e": {"Al": 2.98, "Bi": 4.12, "Nb": 5.73, "O": -2.5}}, "run_times": ["r²SCAN+rVV10 relaxation, perturbation theory with a field and Allen–Feldman sums in our DFT code, 6 runs (99 atoms): 716 to 887 s each on 16 vCPUs (AMD EPYC)."]}